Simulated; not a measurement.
{"formula": "BiTeO4F", "space_group": "C2/m", "property": "Bader charges", "method": {"name": "r²SCAN, with Bader's analysis of the density", "program": "our DFT code", "known_error": "In our tests on over 100 crystals, our DFT code's and VASP's mean charges of an element differed by 0.01 e in the median, and by about 0.3 e at most, in perchlorates, where our DFT code's match a calculation with all the electrons."}, "notes": ["Sites are numbered by element in the order of the structure's list, and are given only where an element's atoms differ by 0.05 e or more.", "A Bader charge is not an oxidation state: in a salt it's usually smaller, and in an alloy it also counts how the atoms share the space.", "Our own script averages the atoms' charges, and gives any maximum of the density on a bond between two like atoms of a non-metal or metalloid to those atoms.", "The values leave out spin–orbit coupling.", "The remaining notes are on the crystal's structure and ground state.", "With spin–orbit coupling a gap in r²SCAN is usually too narrow, so it needn't be nearer the real one than the gap without."], "values": {"mean_charges_e": {"Bi": 2.24, "Te": 3.21, "O": -1.17, "F": -0.75}, "charges_of_unlike_sites_e": {"O1": -1.15, "O2": -1.15, "O3": -1.2}, "mean_basin_volumes_Å3": {"Bi": 16.5, "Te": 13.2, "O": 17.6, "F": 16.3}}, "structure": {"cell": {"a": 9.622, "b": 7.41, "c": 7.114, "beta": 106.3}, "sites": [["Bi", "4i", 0.2, 0, 0.1308], ["Te", "4i", 0.3516, 0, 0.7062], ["O", "4i", 0.2223, 0, 0.4648], ["O", "4i", 0.4599, 0, 0.2865], ["O", "8j", 0.1889, 0.3136, 0.1485], ["F", "4i", 0.0209, 0, 0.8316]], "relaxed_in": "r²SCAN", "starting_structure": "a calculated one from the Alexandria database"}, "ground_state": {"method": "r²SCAN", "program": "our DFT code", "energy_above_hull_meV_per_atom": 138, "magnetic_order": "none"}, "notes_on_the_results": {"notes": ["The basins leave out 4% of the cell, where the density is under 0.001 electrons per bohr³.", "The remaining notes are on the crystal's structure and ground state.", "Without spin–orbit coupling, a wide gap in r²SCAN of an oxide of Bi is typically within about 10% of the measured edge of absorption."]}, "run_times": {"this_property": ["Our DFT code, r²SCAN single point with Bader charges (14 atoms, 180 k-points): 11 s on 16 vCPUs (Intel Xeon)."]}}